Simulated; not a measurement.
{"title": "Selective deposition: Hf(NMe₂)₄ [tetrakis(dimethylamido)hafnium] on a layer of the inhibitor SiMe₂(NMe₂)₂ [bis(dimethylamino)dimethylsilane] on bare Pt(111)", "layer": {"each_molecule_binds_by": "SiMe₂(NMe₂)₂ → SiC₆H₁₇N₂* + ½ H₂", "molecules_in_the_full_cell": 2, "molecules_per_nm2": 1.2, "note": "The layer is taken as given here, whether or not it would form and last at a process's temperature."}, "notation": "A star marks what is bound to the surface, and an inhibitor's group is written as its formula in square brackets.", "series": [{"series": "Selective deposition: Hf(NMe₂)₄ [tetrakis(dimethylamido)hafnium] on a layer of SiMe₂(NMe₂)₂ [bis(dimethylamino)dimethylsilane] on each surface", "what_changes": "the surface"}, {"series": "Selective deposition: each precursor on a layer of SiMe₂(NMe₂)₂ [bis(dimethylamino)dimethylsilane] on bare Pt(111)", "what_changes": "the precursor"}, {"series": "Selective deposition: Hf(NMe₂)₄ [tetrakis(dimethylamido)hafnium] on a layer of each inhibitor on bare Pt(111)", "what_changes": "the inhibitor"}], "method": {"slab": "The slab was cut from the bulk crystal, with 4 atomic layers. The lowest 2 are held at the bulk's places. Its pattern was then repeated in a wider cell. Learned potentials proposed the layer's packing. For this record DFT relaxed all but the 50 held atoms of the slab's 152 (Pt₁₀₀Si₂C₁₂H₃₄N₄), in a periodic cell of 13.88 by 13.88 Å at 120° (1.67 nm²) that is 27.5 Å high. Those atoms and that height are the full layer's.", "dft": "Plane-wave PAW DFT, with a cutoff of 570 eV (around which the plane waves fade out), a 2×2 mesh of k-points shifted from Γ by 0.5 and 0.5 of a step, Gaussian smearing of 0.2 eV and a dipole correction. Each gas is one molecule in a box, at the same cutoff. Structures were converged on r²SCAN+rVV10's own forces, to 0.05 eV/Å, or at worst 0.1, unless a doubt says otherwise, by our optimiser, in which a learned potential only chooses the next point. Each energy is then a single point with a search for lower electronic states, magnetic ones included. The values in optB88-vdW and rev-vdW-DF2 are such single points on r²SCAN+rVV10's structures, and not those methods' own minima or saddles.", "search": "The structures were proposed by the potential PET-MAD (PET-MAD-S 1.6, learned from r²SCAN without spin), with D3(BJ) added. For binding, the whole precursor was dropped on the layer from up to 32 starts, and the lowest were briefly annealed with the layer. A reaction's own start counts as bound too, unless the potential's way in to it has a hump that would hinder it. A lower start behind such a hump is noted, or listed as a reaction if it binds by over 1.8 eV. Each search's energies count from the lowest, in DFT, of a few forms of the layer alone, among them any lower one that it had itself made. These reactions were searched, unless a note says otherwise: the sort that is fastest on the clean face and up to two others, at the roomiest places that the layer leaves, and the likeliest of a few sorts of attack on the inhibitor. For each, the precursor was lowered into the layer from up to 32 starts, held with its bonds half made, and annealed. The lowest structures were climbed to saddles, or scanned along those bonds. Where the top was low, the precursor was also drawn back out by stages, to look for a higher point on its way in. DFT then converged the best path's top and its products, but didn't follow the path between them. A saddle has a negative curvature in DFT along the reacting bonds, and may have soft unstable motions besides. Where none was reached, the top is a structure that springs held, without the springs' energy, which can lie above or below the true saddle. Where the way in has a top too, the values are for the one whose free energy at 500 K is estimated to be higher, and each rate takes whichever is higher by its own method and temperature. A second learned potential also annealed some of the best structures, and its structure is used where DFT found that clearly lower. A lower pose or path, or another reaction altogether, may exist.", "states": "All of these are r²SCAN+rVV10's, unless a key names another method. An atom's number is its place in the cell, and a bonded neighbour is any atom within about 1.3 times the sum of the covalent radii, which at a saddle can be a mere contact. Energies count from the surface before the step, with any arriving gas far away. The dipole is the whole cell's, and is positive where its positive end is on top. The room above a site is the mean distance to the inhibitors' nearest heavy atom from points 1.5, 3 and 4.5 Å above it, each counted up to 6 Å. Positions are those of the precursor and the atoms that hold it, with the vacuum along +z.", "rates": "Rates are by transition-state theory, from each named method's energies on r²SCAN+rVV10's structures, with a value for each temperature. The spread is the range of the methods' logarithms. rev-vdW-DF2 and optB88-vdW are close kin, so their agreement shows little. Gases are ideal, with their translation, rigid rotation, symmetry number and spin. Estimated vibrations come from a rule of ours, which turns a gas's rigid motions into soft vibrations and is fitted to calculated ones, so their prefactors are only typical ones. On 919 calculated states, most of them outside that fit, it misses the free energy's thermal part by 12% on average (about 13-fold in a rate at 280 °C), and by far more with bulky ligands, so it's shifted to match a like calculated state where there is one. For a bulky precursor that is bonded or reacting on an insulator's layer, that shift instead comes from fits of ours to how tightly its structure is held, made on about 4,000 calculated states. With each face left out in turn, they miss those states' thermal part by 5% on average (about threefold in a rate at 250 °C). They're less sure in the most crowded states, and at a top that is no saddle. On a conductor's layer the same fits are used, and are less sure, since they were made on insulators. They're corrected there by half of their mean miss on the clean face, for that precursor or else for others. Every site is taken to cover 0.2 nm², to match the calculated one, to ignore its neighbours and to trap each molecule that strikes it while it's empty. Desorption follows from that by detailed balance. “At once” marks a constant over kT/h, about 10¹³ s⁻¹, where this theory fails and no spread is given. A reaction's rate is how fast an unreacted site is converted for good, if that were its only reaction. A product can fall back until its by-product leaves, or until a further step uses it up, which is assumed to take a second. Only the time that a site spends unreacted is counted, so a rate can exceed that step's. An H atom that splits off an arriving molecule on a metal is assumed not to return. The rate includes the wait for a molecule, so it can't exceed the collisions, and methods that all reach that limit may still differ on the barrier. Tunnelling, other conformers and a weakly bound molecule's free gliding are left out, so the spread isn't the whole error. These are single steps on an ideal face, and not rates of growth."}, "known_errors": ["This method's transition states missed our check against measurements: r²SCAN+rVV10 put 18 of 19, mostly of small molecules on silicon and metals, lower against the gas than experiments do, and was off by 0.38 eV on average (76% of their mean size, or 3.7 decades in a rate at 250 °C), and rev-vdW-DF2 by 0.30 eV (59%). A second check judged r²SCAN+rVV10's mean errors by pass marks that we fixed beforehand. Its measurements are mostly of small molecules, and its desorptions mostly of weakly bound ones, near 200 K. The 55 free-energy barriers to desorption from metals were 22% off, mostly too high, which passes, but is no better than guessing one value for all (rev-vdW-DF2 was 30% off, mostly too low, and misses). Without Au and Ag r²SCAN+rVV10's error is 32%, which would miss. The 31 on bare oxides and graphite were 18% off, which passes (rev-vdW-DF2 was 29% off, and misses). The 20 prefactors of desorption were 1.5 decades off, mostly too high, which only just passes, but is no better than guessing one value for all. The 16 free-energy barriers to a first reaction on metals were 26% off, mostly too low, which misses (rev-vdW-DF2 was 26% off, mostly too low, and misses). The 14 free-energy barriers to a layer's decomposition on metals were 51% off, mostly too high, which misses, and is no better than guessing one value for all (rev-vdW-DF2 was 50% off, and misses). The worst was four times too high, in a perfect layer that left its fragments no free site, and 3 more layers gave no value. The 10 chances that a precursor reacts at a collision were 4.2 decades off, too high in 8, which misses, and is no better than guessing one value for all (rev-vdW-DF2 was 4.0 decades off, too high in 8, and misses). About half of those references are our estimates from the dose that saturates a face, whereas the calculation is for its best site. The 12 chances that H₂ or CH₄ reacts at a collision with a metal were 1.6 decades off, too high in 12, which passes (rev-vdW-DF2 was 1.0 decades off, too high in 10, and passes). The 43 full layers' densities were 27% off, which misses. On metals the outcome was right for 42 of 43 molecules that react on heating, and 18 of 27 that leave whole, which misses. Another 5 of its slowest cases hadn't ended. No rate was checked for a precursor of Mo, Ru or Hf, on a native oxide, or for any precursor on a layer.", "The layer is one packing in a small periodic cell, on an ideal slab, and a missing molecule repeats in every cell. A real layer has a range of gaps, and boundaries and dirt, and can spread aside to make room. A co-reactant can also change it, as by hydrolysing a silane's remaining ligands. So these numbers don't say whether a real film grows. No barrier in a layer has been checked against a measurement.", "Forty cases on layers were searched again, from another seed and with twice the effort. In r²SCAN+rVV10, 76 bound states moved by 0.06 eV on average (5% of the binding), and three were lower by 0.2 to 0.9 eV. 126 reactions' tops moved by 0.15 eV (13% of their mean distance from the gas's level): 12 were lower by 0.2 to 1.3 eV, and 14 higher by 0.2 to 1.0. So the fastest rate at 250 °C moved over a hundredfold on 17 of 75 faces. Both searches share their potentials and their rules for sites, and can miss the same path.", "Outside the rates, energies are electronic ones, extrapolated to no smearing, with no zero-point, thermal or entropy terms and no spin–orbit coupling. They hold for this slab and coverage, and the slab's size wasn't varied for this case.", "These are calculated steps on ideal slabs, and no forecast of whether or where a film grows, even where the methods agree. A rule that we built on such steps called 22 of 50 published cases of selective deposition rightly (44%), where always saying “no selectivity” gets 25."], "on_the_full_layer": {"the_layer_alone": {"room_above_the_roomiest_site_Å": 4.3, "work_function_eV": 3.36, "dipole_e_Å": 2.27}, "binding": {"value": {"quantity": "adsorption energy of the whole precursor, which is negative where it binds", "eV": {"r²SCAN+rVV10": -1.64, "optB88-vdW": -1.31, "rev-vdW-DF2": -0.97}, "agreement": "The slab's 3 methods with dispersion agree on the sign, and span 0.67 eV, or 41% of r²SCAN+rVV10's value."}, "held_by": "bonding of its Hf to the face's Pt and bonding of its N to the face's Pt", "shortest_distances_Å": {"its Hf to the face's Pt": 2.89, "its N to the face's Pt": 2.08}, "height_of_its_Hf_above_the_undisturbed_layer's_highest_heavy_atom_Å": -1.9, "bader_charge_of_the_bound_molecule_e": 0.29}, "reactions": [{"sort": "scission of one of its C–H bonds", "equation": "Hf(NMe₂)₄ → C₈H₂₃HfN₄* + H*, by C–H scission", "outcome": "DFT converged a saddle. On the way in between the inhibitors, the potential found no hump that lay above both its own top of the reaction and a level 1.1 eV under the gas.", "doubts": ["Some of these results are doubtful; see the notes after them."], "values": [{"quantity": "energy of the saddle, from the layer and the gas apart", "eV": {"r²SCAN+rVV10": -0.98, "optB88-vdW": -0.63, "rev-vdW-DF2": -0.36}, "agreement": "The slab's 3 methods with dispersion agree on the sign, and span 0.62 eV, or 63% of r²SCAN+rVV10's value."}, {"quantity": "barrier, from the bound precursor to the saddle", "eV": {"r²SCAN+rVV10": 0.66, "optB88-vdW": 0.68, "rev-vdW-DF2": 0.61}, "agreement": "The slab's 3 methods with dispersion span 0.07 eV, or 11% of r²SCAN+rVV10's value."}, {"quantity": "that top less the same reaction's on the clean face, each from its own reactants apart, in its own cell and at its own best site, which needn't be the same one", "eV": {"r²SCAN+rVV10": 2.54, "optB88-vdW": 2.28, "rev-vdW-DF2": 2.41}, "agreement": "The slab's 3 methods with dispersion agree on the sign, and span 0.26 eV, or 10% of r²SCAN+rVV10's value."}, {"quantity": "reaction energy with all the products on the surface, from the layer and the gas apart", "eV": {"r²SCAN+rVV10": -1.83, "optB88-vdW": -1.33, "rev-vdW-DF2": -1.1}, "agreement": "The slab's 3 methods with dispersion agree on the sign, and span 0.73 eV, or 40% of r²SCAN+rVV10's value."}], "states": [{"state": "the reaction's top", "energy_eV": -0.98, "lengths_Å": {"C174–H179": 1.54, "H179–Pt86": 1.64, "C174–Pt100": 2.91}, "height_of_its_Hf_above_the_undisturbed_layer's_highest_heavy_atom_Å": -2.1, "bonded_neighbours_Å": {"Pt86": "H179 1.64, 9 Pt at 2.72 to 2.86", "Pt100": "N173 2.06, 9 Pt at 2.78 to 2.93", "C174": "H178 1.09, H180 1.10, N173 1.33", "H179": "Pt86 1.64"}, "bader_charges_e": {"Pt86": -0.03, "Pt100": 0.18, "C174": 0.56, "H179": -0.01}, "work_function_eV": 3.34, "dipole_e_Å": 2.3}, {"state": "the products on the surface", "energy_eV": -1.83, "lengths_Å": {"C174–H179": 2.68, "H179–Pt86": 1.91, "C174–Pt100": 2.79}, "height_of_its_Hf_above_the_undisturbed_layer's_highest_heavy_atom_Å": -1.9, "bonded_neighbours_Å": {"Pt86": "H179 1.91, C174 2.09, 9 Pt at 2.70 to 2.92", "Pt100": "N173 2.09, 9 Pt at 2.70 to 2.91", "C174": "H178 1.09, H180 1.09, N173 1.44, Pt86 2.09", "H179": "Pt91 1.77, Pt76 1.85, Pt86 1.91"}, "bader_charges_e": {"Pt86": 0.09, "Pt100": 0.16, "C174": 0.3, "H179": -0.08}, "work_function_eV": 3.52, "dipole_e_Å": 2.13}], "positions_Å": {"the reaction's top": "Pt81 -8.28 6.44 12.95; Pt85 -5.57 6.40 12.94; Pt86 -1.33 8.80 12.81; Pt98 -6.91 8.80 13.04; Pt100 -4.10 8.78 13.03; Hf153 -6.87 7.42 15.51; C154 -6.87 10.42 16.45; N155 -7.22 9.05 16.73; C156 -7.59 8.98 18.13; H157 -7.65 11.12 16.78; H158 -5.96 10.72 16.99; H159 -6.72 10.56 15.37; H160 -6.82 9.45 18.77; H161 -7.72 7.96 18.47; H162 -8.52 9.54 18.33; C163 -9.53 6.85 16.84; N164 -8.18 6.35 16.67; C165 -7.88 5.34 17.65; H166 -10.25 6.02 16.95; H167 -9.64 7.48 17.73; H168 -9.84 7.43 15.97; H169 -8.04 5.71 18.68; H170 -6.85 5.01 17.57; H171 -8.53 4.46 17.53; C172 -3.76 9.78 15.87; N173 -3.58 8.62 15.01; C174 -2.48 7.93 15.30; H175 -4.48 10.44 15.41; H176 -2.81 10.31 16.00; H177 -4.13 9.46 16.85; H178 -2.37 6.93 14.89; H179 -1.36 8.53 14.43; H180 -2.00 8.13 16.27; C181 -4.79 7.16 17.85; N182 -5.26 6.71 16.56; C183 -4.57 5.51 16.20; H184 -5.28 8.08 18.16; H185 -4.97 6.40 18.63; H186 -3.70 7.33 17.84; H187 -4.87 5.16 15.21; H188 -3.47 5.65 16.17; H189 -4.75 4.70 16.93"}, "notes_on_the_results": {"doubts": ["Its saddle wasn't followed down to the reactants and the products.", "Bonds that the equation doesn't show have changed in the reaction's top (Hf153–N173 parted), and its energy includes that."]}}], "not_searched": ["No further reaction was searched, since in the learned potential the precursor reacts freely with the face itself."], "rates": {"celsius": [150, 250, 350], "gas_pressure_Pa": 10, "log10_collisions_with_a_site_per_second": [4.1, 4.1, 4.0], "the_whole_molecule": {"vibrations": "estimated", "entropy_of_adsorption_J_per_mol_K_at_250_C_and_1_bar": -324, "desorption": {"log10_prefactor_per_second_at_250_C": 24.8, "arrhenius_activation_energy_eV_at_250_C": {"r²SCAN+rVV10": 1.59, "optB88-vdW": 1.25}, "log10_rate_constant_per_second": {"r²SCAN+rVV10": [5.8, 9.5, 11.9], "rev-vdW-DF2": ["at once", "at once", "at once"], "optB88-vdW": [9.8, 12.7, "at once"]}}, "log10_share_of_sites_taken_if_it_did_not_react": {"r²SCAN+rVV10": [-1.7, -5.4, -7.9], "rev-vdW-DF2": [-9.7, -11.9, -13.3], "optB88-vdW": [-5.7, -8.6, -10.6], "spread": [8.0, 6.5, 5.4]}}, "reactions": [{"equation": "Hf(NMe₂)₄ → C₈H₂₃HfN₄* + H*, by C–H scission", "note": "By r²SCAN+rVV10 at 150 °C its H could return within a second, so its rate holds only if that H is carried off.", "vibrations": "estimated", "over_its_transition_state_from_the_bound_molecule": {"log10_prefactor_per_second_at_250_C": 13.8, "arrhenius_activation_energy_eV_at_250_C": {"r²SCAN+rVV10": 0.58, "rev-vdW-DF2": 0.54, "optB88-vdW": 0.6}, "log10_rate_constant_per_second": {"r²SCAN+rVV10": [6.9, 8.2, 9.1], "rev-vdW-DF2": [7.4, 8.6, 9.4], "optB88-vdW": [6.6, 8.0, 8.9], "spread": [0.8, 0.6, 0.5]}}, "log10_reverse_rate_constant_per_second": {"r²SCAN+rVV10": [3.1, 5.0, 6.4], "rev-vdW-DF2": [4.3, 6.0, 7.1], "optB88-vdW": [4.8, 6.4, 7.5], "spread": [1.7, 1.4, 1.1]}, "log10_chance_that_a_colliding_molecule_reacts_before_it_leaves": {"r²SCAN+rVV10": [0.0, -1.3, -2.8], "rev-vdW-DF2": [-6.4, -7.3, -7.9], "optB88-vdW": [-3.2, -4.7, -5.7], "spread": [6.4, 6.0, 5.1]}, "log10_rate_per_site_per_second": {"r²SCAN+rVV10": [4.1, 2.8, 1.2], "rev-vdW-DF2": [-2.3, -3.3, -3.9], "optB88-vdW": [1.0, -0.6, -1.7], "spread": [6.4, 6.1, 5.1]}}]}}, "on_the_layer_with_one_molecule_missing": {"the_layer_alone": {"room_above_the_roomiest_site_Å": 6.0, "work_function_eV": 4.22, "dipole_e_Å": 1.47}, "binding": {"value": {"quantity": "adsorption energy of the whole precursor, which is negative where it binds", "eV": {"r²SCAN+rVV10": -3.46, "optB88-vdW": -2.85, "rev-vdW-DF2": -2.65}, "agreement": "The slab's 3 methods with dispersion agree on the sign, and span 0.81 eV, or 23% of r²SCAN+rVV10's value."}, "held_by": "bonding of its Hf to the face's Pt and bonding of its N to the face's Pt", "shortest_distances_Å": {"its N to the face's Pt": 2.09, "its Hf to the face's Pt": 2.79}, "height_of_its_Hf_above_the_undisturbed_layer's_highest_heavy_atom_Å": -2.2, "bader_charge_of_the_bound_molecule_e": 0.57}, "reactions": [{"sort": "scission of one of its C–H bonds", "equation": "Hf(NMe₂)₄ → C₈H₂₃HfN₄* + H*, by C–H scission", "outcome": "DFT converged a saddle, which in the learned potential leads from the whole precursor to the products. On the way in between the inhibitors, the potential found no hump that lay above both its own top of the reaction and a level 1.1 eV under the gas.", "values": [{"quantity": "energy of the saddle, from the layer and the gas apart", "eV": {"r²SCAN+rVV10": -2.48, "optB88-vdW": -1.76, "rev-vdW-DF2": -1.67}, "agreement": "The slab's 3 methods with dispersion agree on the sign, and span 0.81 eV, or 33% of r²SCAN+rVV10's value."}, {"quantity": "barrier, from the bound precursor to the saddle", "eV": {"r²SCAN+rVV10": 0.99, "optB88-vdW": 1.09, "rev-vdW-DF2": 0.98}, "agreement": "The slab's 3 methods with dispersion span 0.11 eV, or 11% of r²SCAN+rVV10's value."}, {"quantity": "that top less the same reaction's on the clean face, each from its own reactants apart, in its own cell and at its own best site, which needn't be the same one", "eV": {"r²SCAN+rVV10": 1.05, "optB88-vdW": 1.15, "rev-vdW-DF2": 1.1}, "agreement": "The slab's 3 methods with dispersion agree on the sign, and span 0.10 eV, or 10% of r²SCAN+rVV10's value."}, {"quantity": "reaction energy with all the products on the surface, from the layer and the gas apart", "eV": {"r²SCAN+rVV10": -3.6, "optB88-vdW": -2.83, "rev-vdW-DF2": -2.72}, "agreement": "The slab's 3 methods with dispersion agree on the sign, and span 0.88 eV, or 24% of r²SCAN+rVV10's value."}], "states": [{"state": "the reaction's top", "energy_eV": -2.48, "lengths_Å": {"C148–H153": 1.42, "H153–Pt94": 1.72, "C148–Pt77": 2.89}, "height_of_its_Hf_above_the_undisturbed_layer's_highest_heavy_atom_Å": -2.2, "bonded_neighbours_Å": {"Pt77": "N147 2.13, 9 Pt at 2.75 to 2.93, Hf127 3.36", "Pt94": "H153 1.72, C148 2.30, 9 Pt at 2.79 to 2.84", "C148": "H152 1.09, H154 1.09, N147 1.43, Pt94 2.30", "H153": "Pt94 1.72"}, "bader_charges_e": {"Pt77": 0.13, "Pt94": 0.02, "C148": 0.24, "H153": 0.07}, "work_function_eV": 3.6, "dipole_e_Å": 2.05}, {"state": "the products on the surface", "energy_eV": -3.6, "lengths_Å": {"C148–H153": 4.62, "H153–Pt94": 4.3, "C148–Pt77": 2.85}, "height_of_its_Hf_above_the_undisturbed_layer's_highest_heavy_atom_Å": -2.2, "bonded_neighbours_Å": {"Pt77": "N147 2.12, 9 Pt at 2.74 to 2.94, Hf127 3.31", "Pt94": "C148 2.05, 9 Pt at 2.74 to 2.86", "C148": "H152 1.09, H154 1.09, N147 1.45, Pt94 2.05", "H153": "Pt86 1.84, Pt100 1.86, Pt90 1.86"}, "bader_charges_e": {"Pt77": 0.14, "Pt94": 0.06, "C148": 0.28, "H153": -0.07}, "work_function_eV": 3.66, "dipole_e_Å": 1.99}], "positions_Å": {"the reaction's top": "Pt77 1.43 3.96 12.96; Pt94 -1.37 4.02 12.83; Pt99 1.46 -0.82 13.00; Hf127 1.26 1.57 15.31; C128 4.22 2.07 16.16; N129 2.83 2.08 16.53; C130 2.70 2.63 17.86; H131 4.81 1.47 16.88; H132 4.65 3.09 16.16; H133 4.36 1.66 15.16; H134 3.21 3.61 17.93; H135 1.66 2.78 18.14; H136 3.18 1.98 18.61; C137 2.92 -1.16 15.61; N138 1.61 -0.72 15.12; C139 0.62 -1.66 15.68; H140 3.12 -2.20 15.34; H141 2.95 -1.06 16.70; H142 3.72 -0.54 15.18; H143 -0.38 -1.30 15.45; H144 0.75 -2.66 15.25; H145 0.75 -1.74 16.76; C146 1.50 4.86 15.78; N147 0.80 3.84 14.99; C148 -0.62 4.08 15.00; H149 2.58 4.71 15.68; H150 1.26 5.87 15.41; H151 1.21 4.78 16.83; H152 -1.21 3.17 15.02; H153 -0.92 5.12 14.08; H154 -0.94 4.77 15.78; C155 0.43 0.51 17.97; N156 -0.06 1.38 16.91; C157 -1.26 2.01 17.42; H158 1.41 0.09 17.73; H159 -0.26 -0.33 18.15; H160 0.54 1.05 18.91; H161 -1.75 2.64 16.69; H162 -1.03 2.63 18.31; H163 -1.99 1.26 17.75"}}], "not_searched": ["No further reaction was searched, since in the learned potential the precursor reacts freely with the face itself."], "note_on_the_rates": "The bound precursor hardly leaves at these temperatures, so its metal is taken up however slowly it then reacts.", "rates": {"celsius": [150, 250, 350], "gas_pressure_Pa": 10, "log10_collisions_with_a_site_per_second": [4.1, 4.1, 4.0], "the_whole_molecule": {"vibrations": "estimated", "entropy_of_adsorption_J_per_mol_K_at_250_C_and_1_bar": -323, "desorption": {"log10_prefactor_per_second_at_250_C": 24.8, "arrhenius_activation_energy_eV_at_250_C": {"r²SCAN+rVV10": 3.38, "rev-vdW-DF2": 2.56, "optB88-vdW": 2.77}, "log10_rate_constant_per_second": {"r²SCAN+rVV10": [-15.5, -7.8, -2.6], "rev-vdW-DF2": [-5.8, 0.1, 4.0], "optB88-vdW": [-8.2, -1.9, 2.4], "spread": [9.7, 7.9, 6.6]}}, "log10_share_of_sites_taken_if_it_did_not_react": {"r²SCAN+rVV10": [0.0, 0.0, 0.0], "rev-vdW-DF2": [0.0, 0.0, -0.3], "optB88-vdW": [0.0, 0.0, 0.0], "spread": [0.0, 0.0, 0.3]}}, "reactions": [{"equation": "Hf(NMe₂)₄ → C₈H₂₃HfN₄* + H*, by C–H scission", "note": "By r²SCAN+rVV10 at 250 °C its H could return within a second, so its rate holds only if that H is carried off.", "vibrations": "estimated", "over_its_transition_state_from_the_bound_molecule": {"log10_prefactor_per_second_at_250_C": 13.3, "arrhenius_activation_energy_eV_at_250_C": {"r²SCAN+rVV10": 0.95, "rev-vdW-DF2": 0.94, "optB88-vdW": 1.05}, "log10_rate_constant_per_second": {"r²SCAN+rVV10": [2.0, 4.2, 5.7], "rev-vdW-DF2": [2.2, 4.3, 5.7], "optB88-vdW": [0.8, 3.2, 4.8], "spread": [1.4, 1.1, 0.9]}}, "log10_reverse_rate_constant_per_second": {"r²SCAN+rVV10": [-1.0, 1.7, 3.5], "rev-vdW-DF2": [-0.1, 2.4, 4.1], "optB88-vdW": [-0.3, 2.2, 3.9], "spread": [0.9, 0.7, 0.6]}, "log10_chance_that_a_colliding_molecule_reacts_before_it_leaves": {"r²SCAN+rVV10": [0.0, 0.0, 0.0], "rev-vdW-DF2": [0.0, 0.0, 0.0], "optB88-vdW": [0.0, 0.0, 0.0], "spread": [0.0, 0.0, 0.0]}, "log10_rate_per_site_per_second": {"r²SCAN+rVV10": [2.0, 3.8, 4.0], "rev-vdW-DF2": [2.2, 3.9, 4.0], "optB88-vdW": [0.8, 3.1, 4.0], "spread": [1.4, 0.8, 0.0]}}]}}, "run_times": ["annealing of the layer with the learned potential PET-MAD and D3(BJ), 2 runs (126 to 152 atoms): 321 to 369 s each on 16 vCPUs (AMD EPYC).", "search for the precursor's poses on the layer with the learned potential PET-MAD and D3(BJ), 2 runs (163 to 189 atoms): 790 to 1,014 s each on 16 vCPUs (AMD EPYC, Intel Xeon).", "search for the precursor's reaction in the layer with the learned potential PET-MAD and D3(BJ), 2 runs (163 to 189 atoms): 2,925 to 3,405 s each on 16 vCPUs (AMD EPYC).", "r²SCAN+rVV10 relaxation of a molecule in the DFT code, with the learned potential PET-MAD choosing the steps (37 atoms): 141 s on 16 vCPUs (AMD EPYC).", "r²SCAN+rVV10 single point of a molecule in the DFT code, with a search for lower electronic states (37 atoms): 52 s on 16 vCPUs (AMD EPYC).", "r²SCAN+rVV10 relaxation, with the learned potential PET-MAD choosing the steps, 8 runs (126 to 189 atoms): 115 to 809 s each on 16 vCPUs (AMD EPYC, Intel Xeon).", "anneals by molecular dynamics, and relaxations with a learned potential, and not DFT, 5 runs (163 to 189 atoms): 47 to 170 s each on one shared H100.", "r²SCAN+rVV10 single point, with a search for lower electronic states, 8 runs (126 to 189 atoms): 2,087 to 9,467 s each on 16 vCPUs (AMD EPYC, Intel Xeon).", "r²SCAN+rVV10 search for a saddle in the DFT code, with the learned potential PET-MAD choosing the steps, 3 runs (163 to 189 atoms): 578 to 2,530 s each on 16 vCPUs (AMD EPYC, Intel Xeon).", "rev-vdW-DF2 single point, with a search for lower electronic states, 8 runs (126 to 189 atoms): 1,018 to 3,790 s each on 16 vCPUs (AMD EPYC, Intel Xeon).", "optB88-vdW single point, with a search for lower electronic states, 8 runs (126 to 189 atoms): 1,021 to 1,990 s each on 16 vCPUs (AMD EPYC, Intel Xeon).", "rev-vdW-DF2 single point of a molecule in the DFT code, with a search for lower electronic states (37 atoms): 38 s on 16 vCPUs (AMD EPYC).", "optB88-vdW single point of a molecule in the DFT code, with a search for lower electronic states (37 atoms): 36 s on 16 vCPUs (AMD EPYC)."]}